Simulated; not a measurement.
{"formula": "CaRh3ZnGa", "space_group": "P-6m2", "property": "optical response and colour of a metal", "method": {"name": "r²SCAN", "program": "dft", "known_error": "In our tests on 21 metals, its reflectance near 633 nm missed the measured one by 4 percentage points in the median, but by 19 to 28 in copper, TiN and AuAl₂, and in an earlier test by 38 in VN."}, "notes": ["The spectrum is that of independent particles, without local fields or spin–orbit coupling. The free electrons' damping isn't calculated, but taken as 0.1 eV. The transitions between bands are smeared by 0.1 eV, and their lifetimes, which would smooth peaks and dips, are left out.", "A reflectance is a flat surface's at normal incidence, and the colour is that of its mirror reflection in daylight. They and ε are means over polarisations. The film is free-standing and has that mean ε, and the sunlight is AM1.5G. The sphere is far smaller than the wavelength, and a value for a range is a mean over photon energy.", "The lowest plasmon is taken as the first energy at which ε₁ rises through zero with an ε₂ under 2, or under 5 if that zero is sharp. The strongest peak of energy loss can lie far higher. Over 8 eV ε₁ often grazes zero, so the plasmon can be many eV wide, and another zero could have counted. Its energy hasn't been tested against measurement."], "structure": {"cell": {"a": 5.502, "c": 3.876}, "sites": [["Ca", "1a", 0, 0, 0], ["Rh", "3k", 0.4998, 0.5002, 0.5], ["Zn", "1c", "1/3", "2/3", 0], ["Ga", "1e", "2/3", "1/3", 0]], "relaxed_in": "r²SCAN", "starting_structure": "a calculated one from the Open Quantum Materials Database"}, "values": {"unscreened_plasma_energy_of_free_electrons_eV": 4.44, "least_unscreened_plasma_energy_over_polarisations_eV": 3.46, "polarisation_of_plasmon_and_onset": "along c", "lowest_plasmon_eV": 11.23, "interband_onset_eV": null, "reflectance_percent": {"450 nm": 56, "550 nm": 64, "633 nm": 69, "650 nm": 69}, "permittivity_at_633_nm": {"ε1": -14, "ε2": 15}, "interband_ε2": {"0.5 eV": 51, "0.75 eV": 70, "1 eV": 62, "1.25 eV": 36, "1.5 eV": 28, "2 eV": 14, "3 eV": 6.6, "5 eV": 5.8}, "plasmonic_quality_−ε1/ε2_at_633_nm": 0.91, "colour_CIELAB": {"L*": 84, "a*": 1, "b*": 7, "C*": 7}, "sunlight_absorbed_by_an_opaque_piece_percent": 33, "daylight_through_a_10_nm_film_percent": 32, "width_of_hyperbolic_range_eV": 0.0, "absorption_of_a_small_sphere_in_water_um2_per_um3": {"400 to 700 nm": 24, "700 to 1350 nm": 4.0}, "mean_interband_ε2_from_800_to_2500_nm": 51}, "ground_state": {"method": "r²SCAN", "program": "dft", "energy_above_hull_meV_per_atom": 77, "magnetic_order": "none"}, "notes_on_the_results": {"notes": ["The free electrons' plasma energy is 4.44 eV (3.5 across c and 5.9 along c). The plasmon is given for light polarised along c, where the crystal conducts best. That polarisation's ε₁ first rises through zero at 7.61 eV, but with an ε₂ of 2.2 that is too damped to count as a plasmon. With such a loss a zero counts only if its width is under a fifth of its energy, and this one's width is 3.52 eV. The lowest zero that is sharp, or has little loss, is the plasmon at 11.23 eV.", "Up to 8 eV, the mean ε₂ of the transitions between bands has local peaks of 74 at 0.8 eV and 8.1 at 4.2 eV. For light polarised along c, the ε₂ of the transitions between bands is already over 1 at 0.3 eV, the lowest energy that is looked at, so no onset is given. A clear window, in which it stays under 1 just above the plasmon, is looked for only where the plasmon lies under 5 eV.", "At 633 nm, by axis, ε is −9.4 + 13i across c and −23 + 20i along c. Depending on the polarisation, it reflects 65% across c and 78% along c, a contrast of 13 points.", "Between 0.5 and 5 eV, a small sphere of it in water absorbs with its most prominent peak at 3.52 eV, where its cross-section for each volume is 54 μm² per μm³ and ε is −3.6 + 5.3i for the polarisation that absorbs most. By 5 eV that cross-section has risen further, to 73. The sphere's plasmon needs ε₁ near −3.5 and a small ε₂.", "From 6.54 eV to 7.60 eV, ε₁ is negative for one polarisation and positive for another, and that is the widest of several such stretches. But to count as hyperbolic it has to be larger in size than ε₂ in both, and no such range is 0.05 eV wide. Within that stretch it comes nearest at 6.80 eV, where ε is 0.67 + 3.7i across c and −1.2 + 2.6i along c."]}, "run_times": {"this_property": ["r²SCAN single point with independent-particle optics (6 atoms, 704 k-points, 96 bands, k·p interpolation between the k-points): 68 s on 4 vCPUs (AMD EPYC)."]}}